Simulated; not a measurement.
{"step": "AlH(CH3)2Br* → Al(CH3)2Br* + H*", "face": "γ-TiAl(110)", "about": "Part of a network of reactions for the thermal atomic layer deposition of TiAl on itself. The slab was cut from the crystal at rev-vdW-DF2's lattice (a = 2.808, c = 4.064 Å), and is 8.4 Å thick, with its lowest 57% of atoms held and Al outermost. Its indices are those of the usual four-atom cell, whose a is √2 times that one. In rev-vdW-DF2 it had the lowest surface energy, by only 1 to 3%, of 8 endings of 5 low-index faces that aren't polar, each in its smallest cell, at chemical potentials midway between those of the film's equilibria with its two neighbouring solids. In rev-vdW-DF2's tests of this slab with Cl, CO and an adatom, a finer k-mesh than the energies' moved an energy of adsorption by up to 0.02 eV (1.3%), a wider cell (where the site was the same) by 0.02 eV (1.4%), and more held layers by 0.09 eV (6.0%), where the percentages are of those energies' mean size. The film is taken to be this form of the crystal, though it may grow in another, or be amorphous. The clean slab has no moment in rev-vdW-DF2, but r²SCAN+rVV10 has a magnetic state that is 5 meV an atom lower, which isn't used.", "method": "Plane-wave PAW DFT in our DFT code. rev-vdW-DF2 made the structures and vibrations, from starts that learned potentials proposed, and r²SCAN+rVV10, optB88-vdW and RPBE are single points on those structures. optB88-vdW is close kin to rev-vdW-DF2, so their agreement shows little, and RPBE has no dispersion, so it binds large fragments too weakly. A star marks what is adsorbed. Each fragment is alone in its cell on a clean face, where a film that grows is crowded and rough. Energies are electronic, with no zero-point energy unless they say so. The slab is Al48Ti36, with its lowest 48 atoms held, in a cell of 1.37 nm² by 25 Å, with a dipole correction. Its k-mesh is 2×2 shifted for structures and 3×3 for energies, which are extrapolated from a Gaussian smearing of 0.2 eV. Each energy had a search for lower electronic states. rev-vdW-DF2's also tested for a magnet, and the other methods have spin only where it found one. Wavenumbers are with the slab held still, so by the reduced mass the stretch of a bond to one of its atoms is too low, by up to about half where that atom is much the lighter. Reactants and products are each at their lowest found, and apart, from runs that aren't among those timed here. Atoms count as bonded within 1.22 times the sum of their covalent radii plus 0.1 Å, and hollows of different stacking aren't told apart.", "search": "The learned potential PET-MAD began 18 scans and 40 guesses with the bonds half made, and refined the lowest, which it also tried at 24 other places. Another learned potential climbed from 32 copies of the lowest tops. DFT tried 2 of the lowest paths, and a lower one may exist. Moves between sites and conformers are taken to be faster than the step. One calculator jumped between all these structures, which is the likely cause of any warning on its trajectory's energy.", "known_errors": ["Against 15 barriers of small molecules on Ru, Rh, Ir and NiAl, derived from measurements (three are those of functionals that match molecular beams, one of them RPBE), the mean absolute error was 0.41 eV (46% of the mean size) in rev-vdW-DF2, 0.50 (55%) in r²SCAN+rVV10, 0.35 (39%) in optB88-vdW and 0.16 (18%) in RPBE. On average rev-vdW-DF2 put the 7 from the gas 0.56 eV (77%) too low, the 5 splittings on the surface 0.29 eV (31%) too low and the 3 recombinations 0.28 eV (22%) too high. In rev-vdW-DF2, 29 differences between them of over 0.2 eV (0.87 on average) were 58% off, and 86% had the right sign. So rev-vdW-DF2 missed our pass mark (0.2 eV and 25%, with differences under 50% off and 85% right in sign). RPBE met it. Trends between faces are barely tested. No measured case had a halogen, a precursor or a large ligand, or was on Mo or a silicide.", "In all 26 whole reactions that were checked against tabulated enthalpies (of metal halides, carbonyls and RuO₄), all four methods put the way from the gaseous precursor to the film too far uphill, by a mean 1.6 to 1.9 eV a molecule (47% to 57% of the mean size). Their spread doesn't show this error, and how it's shared among the steps is unknown.", "A random 162 steps were searched again on PET-MAD alone, about three times as hard and from another seed. In rev-vdW-DF2 its top was over 0.1 eV lower (about 14% of a typical barrier) in 24, and that much higher in 11. Only 10 of the lower ones were converged saddles that lead to the products, and those were at most 0.5 eV lower.", "As a test of the program alone, VASP made r²SCAN+rVV10 single points on the same structures for 1099 steps of smaller fragments without spin. Its barriers differed from our DFT code's by a mean 0.004 eV (0.6% of their mean size), and by at most 0.03."], "outcome": "The top is a saddle that was converged on DFT's forces, with a negative curvature along its mode. DFT relaxations from its two sides gave the structures before and after it. Those could stop at 0.05 eV/Å, so either may be a shelf and no true minimum. The Al–H distance is already 2.04 Å in the minimum before this saddle, as such a bond is stretched in the reactant too.", "top_above_the_reactants_eV": {"rev-vdW-DF2": 0.0, "r²SCAN+rVV10": 0.01, "optB88-vdW": 0.0, "RPBE": 0.0, "range": "0.01 eV, of values near zero (0.01 eV without RPBE)"}, "reaction_energy_eV": {"rev-vdW-DF2": -0.48, "r²SCAN+rVV10": -0.45, "optB88-vdW": -0.5, "RPBE": -0.56, "range": "0.11 eV, 22% of their mean size (0.05 eV without RPBE)", "signs": "agree"}, "rates": {"about": "By transition-state theory, at kT/h over the highest in free energy of the top and the two sides, with no tunnelling, diffusion or count of equivalent paths. Where two fragments meet, a constant is per site, and is to be multiplied by both coverages. The adsorbate's atoms vibrate harmonically on a rigid slab, with imaginary modes and those under 50 cm⁻¹ raised to that, which understates the entropy of what is loosely bound.", "°C": [200, 300, 400], "forward": {"rev-vdW-DF2_zero_point_change_to_the_top_eV": 0.0, "rev-vdW-DF2_prefactor_over_the_top_at_300_°C_per_s": "1.6e+12", "log10_rate_constant_per_s": {"rev-vdW-DF2": [12.1, 12.2, 12.2], "r²SCAN+rVV10": [12.1, 12.1, 12.1], "optB88-vdW": [12.2, 12.2, 12.2], "RPBE": [12.2, 12.2, 12.2], "range": [0.1, 0.1, 0.1], "range_without_RPBE": [0.1, 0.1, 0.1]}}, "backward": {"rev-vdW-DF2_zero_point_change_to_the_top_eV": 0.0, "rev-vdW-DF2_prefactor_over_the_top_at_300_°C_per_s": "5.5e+11", "log10_rate_constant_per_s": {"rev-vdW-DF2": [6.6, 7.5, 8.1], "r²SCAN+rVV10": [6.8, 7.7, 8.3], "optB88-vdW": [6.4, 7.3, 8.0], "RPBE": [5.8, 6.8, 7.5], "range": [1.0, 0.9, 0.8], "range_without_RPBE": [0.4, 0.4, 0.3]}}}, "in_rev-vdW-DF2": {"apart": {"AlH(CH3)2Br*": "Al to 4 Al and 1 Ti; C to 1 Al (×2); H to 2 Ti", "Al(CH3)2Br*": "Al to 4 Al and 1 Ti; Br to 1 Al; C to 1 Al", "H*": "H to 1 Al and 2 Ti"}, "along_the_path": {"before": {"eV_against_the_top_on_the_structures_mesh": 0.0, "parting_Al1–H11_Å": 2.04, "bonded": "Al to 4 Al and 1 Ti; C to 1 Al (×2); H to 2 Ti"}, "top": {"eV_against_the_top_on_the_structures_mesh": 0.0, "parting_Al1–H11_Å": 2.05, "bonded": "Al to 4 Al and 1 Ti; C to 1 Al (×2); H to 1 Al and 2 Ti"}, "after": {"eV_against_the_top_on_the_structures_mesh": -0.31, "parting_Al1–H11_Å": 2.25, "bonded": "Al to 2 Al and 1 Ti; Br to 1 Al; C to 1 Al; H to 1 Al and 2 Ti"}}, "at_the_top": {"bonds_to_the_slab_Å": {"Al1–Al(s)": [2.76, 2.79, 3.01, 3.02], "Al1–Ti(s)": [2.79], "C3–Al(s)": [2.35], "C7–Al(s)": [2.17], "H11–Ti(s)": [1.86, 1.89], "H11–Al(s)": [1.98]}, "own_bonds_Å": {"Al1–Br2": 2.38, "Al1–C3": 2.11, "Al1–C7": 2.23}, "bader_charge_e": -1.72, "bader_charges_e": {"Al1": 1.6, "Br2": -0.79, "C3": -0.86, "C7": -0.89}, "work_function_eV": {"clean": 4.29, "with_it": 4.33}, "d_band_centre_of_the_bonded_atoms_when_clean_eV": 1.13, "largest_move_of_a_slab_atom_Å": 0.3, "wavenumbers_cm-1": "14 47 73 93 143 159 185 199 214 239 282 343 383 434 475 508 563 622 654 1176 1194 1218 1302 1369 1381 1393 1400 2884 2885 2921 2928 3011 3016", "structure_Å": "Al1 0.00 0.00 1.52; Br2 -0.05 -1.87 2.98; C3 1.43 1.27 2.41; H4 1.27 0.71 3.36; H5 1.09 2.30 2.56; H6 2.54 1.29 2.38; C7 -1.65 1.24 2.38; H8 -2.75 1.18 2.50; H9 -1.34 2.26 2.64; H10 -1.32 0.58 3.21; H11 -0.19 1.26 -0.08; Ti(s) -0.01 -0.17 -1.26; Al(s) 2.11 1.20 0.17; Al(s) -2.13 1.22 0.27; Al(s) 2.04 -1.59 -0.03; Al(s) -2.02 -1.61 -0.02; Ti(s) 0.00 2.63 -1.36"}}, "doubts": ["Some of these results are doubtful; see the notes after them."], "notes_on_the_results": {"doubts": ["AlH(CH3)2Br* is 0.21 eV higher in rev-vdW-DF2 in the lowest pose found with no bond past the usual limit.", "On a rigid slab the saddle has no imaginary mode, so its lowest one is left out of the rates."]}, "run_times": ["a search for a fragment's poses with the learned potential PET-MAD (95 atoms): 565 s on 16 vCPUs (AMD EPYC).", "a search for a step's saddles with the learned potential PET-MAD (95 atoms): 1,186 s on 16 vCPUs (AMD EPYC).", "rev-vdW-DF2 search for a saddle and its ends in our DFT code, with the learned potential PET-MAD choosing the steps, 4 runs (95 atoms): 162 to 2,650 s each on 16 vCPUs (AMD EPYC, Intel Xeon).", "rev-vdW-DF2 relaxation of a slab in our DFT code (84 atoms): 24 s on 16 vCPUs (AMD EPYC).", "rev-vdW-DF2 single point on a slab in our DFT code, with a search for lower electronic states, 3 runs (84 to 95 atoms): 22 to 381 s each on 16 vCPUs (AMD EPYC).", "r²SCAN+rVV10 single point on a slab in our DFT code, with a search for lower electronic states, 2 runs (84 to 95 atoms): 85 to 312 s each on 16 vCPUs (AMD EPYC, Intel Xeon).", "optB88-vdW single point on a slab in our DFT code, with a search for lower electronic states, 2 runs (84 to 95 atoms): 35 to 48 s each on 16 vCPUs (AMD EPYC).", "RPBE single point on a slab in our DFT code, with a search for lower electronic states, 2 runs (84 to 95 atoms): 26 to 82 s each on 16 vCPUs (AMD EPYC, Intel Xeon).", "searches for saddles and their ends with a learned potential, and not DFT (95 atoms): 27 s on one shared H100.", "rev-vdW-DF2 force constants of an adsorbate by finite differences in our DFT code, 2 runs (95 atoms): 659 to 1,040 s each on 16 vCPUs (Intel Xeon)."]}